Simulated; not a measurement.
{"formula": "Ce5Ru3Al2", "space_group": "R3", "property": "electric field gradients and quadrupole couplings", "method": {"name": "r²SCAN", "program": "dft", "known_error": "In our tests on 74 crystals, none a known magnet or with a U, 83 quadrupole couplings lay typically 10% from the measured ones, but small ones can be far off, and in four salts with nearly degenerate d orbitals Fe's Mössbauer splittings were mostly 1.6 to 3 times too large."}, "notes": ["The gradients are for atoms at rest. Vzz is the tensor's principal value of largest size. A coupling is the size of eQVzz/h, for the isotope's tabulated quadrupole moment Q (Stone, IAEA, INDC(NDS)-0833, 2021). A site's number counts its element's sites in the structure's order.", "Spin–orbit coupling is left out, which can move the gradients at and beside Ce. In our tests it moved some heavy elements' by next to nothing, and Bi's in Bi₂Se₃ by over half.", "The gradients are those of the magnetic state, whose order, uneven filling of the orbitals or slight distortion can give a site a gradient or an asymmetry that the structure's symmetry forbids. Where it makes a site's atoms differ, the largest is given. An NQR line leaves out the hyperfine field of that order, which would split it.", "The remaining notes are on the crystal's structure and ground state.", "r²SCAN leaves the 4f electron of trivalent Ce at the Fermi level, which can make an insulator a metal. A partly filled 4f shell has several states in r²SCAN, and a calculation can end in one that is up to 0.1 eV per atom above the lowest.", "r²SCAN can give a metal moments that are too large, or that the real one lacks, and can choose the wrong order."], "caution": "Some of these results are doubtful; see the notes after them.", "structure": {"cell": {"a": 13.872, "c": 8.278}, "sites": [["Ce", "3a", 0, 0, 0], ["Ce", "9b", 0.021, 0.7854, 0.7271], ["Ce", "9b", 0.0682, 0.1869, 0.329], ["Ce", "9b", 0.0999, 0.4156, 0.5863], ["Ru", "9b", 0.1628, 0.4667, 0.2441], ["Ru", "9b", 0.1644, 0.6938, 0.7747], ["Al", "3a", 0, 0, 0.6144], ["Al", "9b", 0.1396, 0.7726, 0.0514]], "relaxed_in": "r²SCAN", "starting_structure": "a calculated one from the Materials Project"}, "values": {"sites": {"Ce1": {"Vzz_1e21_V_per_m2": null}, "Ce2": {"Vzz_1e21_V_per_m2": null}, "Ce3": {"Vzz_1e21_V_per_m2": null}, "Ce4": {"Vzz_1e21_V_per_m2": null}, "Ru1": {"Vzz_1e21_V_per_m2": 20.0, "asymmetry": 0.61, "isotope": "101Ru", "quadrupole_coupling_size_MHz": 223, "highest_NQR_line_MHz": 62.8}, "Ru2": {"Vzz_1e21_V_per_m2": -17.8, "asymmetry": 0.82, "isotope": "101Ru", "quadrupole_coupling_size_MHz": 198, "highest_NQR_line_MHz": 53.9}, "Al1": {"Vzz_1e21_V_per_m2": 2.88, "asymmetry": 0.0, "Vzz_axis": "along c", "isotope": "27Al", "quadrupole_coupling_size_MHz": 10.2, "highest_NQR_line_MHz": 3.06}, "Al2": {"Vzz_1e21_V_per_m2": 2.26, "asymmetry": 0.42, "Vzz_axis": "at 79° to its shortest bond (to Ru)", "isotope": "27Al", "quadrupole_coupling_size_MHz": 8.0, "highest_NQR_line_MHz": 2.33}}}, "ground_state": {"method": "r²SCAN", "program": "dft", "energy_above_hull_meV_per_atom": 28, "magnetic_order": "ferromagnetic"}, "notes_on_the_results": {"notes": ["In 10²¹ V/m², Vzz comes out as −7.84 (asymmetry 0.00) at Ce1, +11.9 (asymmetry 0.78) at Ce2, +27.4 (asymmetry 0.04) at Ce3 and −4.53 (asymmetry 0.08) at Ce4. That isn't given as a value, since the f shell may be partly filled, and this calculation can't be relied on for which of its orbitals are filled.", "By Löwdin's projections, Al1's p orbital along the axis of Vzz holds 0.65 electrons, and the two across it 0.76 each on average; Al2's p orbital along the axis of Vzz holds 0.69 electrons, and the two across it 0.75 each on average. These counts move charge from anions to cations, so they compare only between sites with like neighbours, and to about 0.03 electron. In our tests an imbalance of under 0.2 electron followed the gradient poorly.", "At Ru1 and Ru2, a coarser mesh of k-points may change the gradient by up to a quarter, or by 0.04 × 10²¹ V/m² where it is small.", "Where the asymmetry is near 1, Vzz's sign and axis say little."]}, "run_times": {"this_property": ["r²SCAN single point with electric field gradients, 2 runs (20 atoms, spin-polarised): 9.5 min (6×6×6 k-mesh) and 23 min (8×8×8 k-mesh) on 16 vCPUs (AMD EPYC).", "r²SCAN single point (20 atoms, 6×6×6 k-mesh, spin-polarised): 11 min on 16 vCPUs (AMD EPYC).", "Together these used 12 vCPU-hours."]}}